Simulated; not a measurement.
{"formula": "Zr5Sn3", "space_group": "P6_3/mcm", "property": "relaxed structure and ground state", "method": {"name": "revPBE", "program": "dft", "in_general": "The crystal is relaxed with density functional theory in a plane-wave PAW code, using revPBE, a GGA functional, with spin. DFT starts from a learned potential's guess (PET-MAD or PET-OMat) where that lies near the starting structure, and from the starting structure too where the guess goes far. A few collinear magnetic orders are tried wherever a moment survives, and the relaxation keeps the starting symmetry unless such an order lowers it. All this is at 0 K, for perfectly ordered crystals, without zero-point energy, spin–orbit coupling, a Hubbard U or long-range dispersion forces."}, "values": {"volume_Å3_per_atom": 23.25, "density_g_per_cm3": 7.25, "formation_energy_eV_per_atom": -0.541, "band_gap_eV": 0.0, "magnetic_order": "none"}, "structure": {"cell": {"a": 8.58, "c": 5.834}, "sites": [["Zr", "4d", "1/3", "2/3", 0], ["Zr", "6g", 0.2475, 0, 0.25], ["Sn", "6g", 0.6085, 0, 0.25]], "relaxed_in": "revPBE", "starting_structure": "a calculated one from the Materials Project", "before_relaxation": {"space_group": "P6_3/mcm", "cell": {"a": 8.524, "c": 5.798}, "sites": [["Zr", "4d", "1/3", "2/3", 0], ["Zr", "6g", 0.2493, 0, 0.25], ["Sn", "6g", 0.6092, 0, 0.25]]}}, "notes_on_the_results": {"notes": ["Relaxed Zr₅Sn₃: space group P6_3/mcm, 16 atoms in the primitive cell, 23.25 Å³ per atom, 7.25 g/cm³", "Neighbours: Zr1 has 8 Zr (2 at 2.92 and 6 at 3.60 Å) and 6 Sn at 3.02 Å. Zr2 has 5 Sn (2 at 2.94, 1 at 3.10 and 2 at 3.17 Å) and 10 Zr (4 at 3.60, 4 at 3.61 and 2 at 3.68 Å). Sn has 9 Zr at 2.94 to 3.17 Å and 2 Sn at 3.46 Å.", "Formation energy: −0.541 eV per atom, from hcp Zr (space group P6_3/mmc) and grey Sn (space group Fd-3m).", "Magnetism: no moments. No lower state came from starting with parallel or opposed spins.", "Band gap (revPBE): none, so it is a metal. The density of states at the Fermi level, averaged over about 0.1 eV, is 0.54 per eV per atom."]}, "run_times": {"this_calculation": ["revPBE single point, 10 runs (16 atoms): from 9 s (96 k-points, light settings) to 86 s (96 k-points, spin-polarised, light settings) on 4 vCPUs, summing to 5.3 min.", "revPBE single point, 2 runs (16 atoms, 96 k-points, spin-polarised, light settings): 18 to 36 s each on 16 vCPUs (Intel Xeon).", "revPBE relaxation (16 atoms, 175 k-points, 5 steps): 14 s on 16 vCPUs (AMD EPYC).", "revPBE single point with band energies (16 atoms, 175 k-points, bands at 78 k-points): 20 s on 16 vCPUs (AMD EPYC).", "Together these used 45 vCPU-minutes."]}}